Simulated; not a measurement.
{"molecule": "Ti(NH2)2(NMe2)", "what": "The cross section and rate for the ionisation of diamido(dimethylamido)titanium by electrons, with its polarisability, in the gas", "formula": "C2H10N3Ti", "ligands": {"NH2": "amido", "NMe2": "dimethylamido"}, "about": "Each species is calculated as one molecule in vacuum, in its lowest form found. Molecules are chosen to fill series, and some have never been made.", "series": ["The ions of M(NH2)2(NMe2), in the gas", "The ions of Ti(NMe2)X2, in the gas", "The ions of Ti(NH2)2X, in the gas", "The ions of Ti(NH2)ₙ(NMe2), in the gas", "The ions of Ti(NH2)₃₋ₙ(NMe2)ₙ, in the gas", "The ions of Ti(NH2)2(NMe2)ₙ, in the gas"], "method": {"structure": "The lowest form found of the neutral, a doublet, from starts that the learned potential OrbMol-v2 proposed. It was relaxed in ωB97X-D3(BJ), in PySCF.", "cross_section": "The binary-encounter-Bethe (BEB) model of Kim and Rudd (Phys. Rev. A 50, 3954), a formula with no fitted constant, on the binding and kinetic energies of Hartree–Fock orbitals from PySCF 2.15.1. Those are in def2-TZVP. The level with the largest share (92%) of the orbital that ωB97X-D3(BJ)'s ion lacks is moved to ωB97M-V's vertical ionisation energy, as is any that lies above that, and the others keep Hartree–Fock's energies, which are often too deep. The rates depend strongly on those levels, so they're rougher than the peak. It's the total over all the ions that a collision gives, but leaves out excitation followed by autoionisation. Orbitals of like energies are listed together. Atoms beyond Ne have that basis uncontracted, and SBKJC core potentials, after Huo and Kim (Chem. Phys. Lett. 319, 576). Ionisation from those cores is left out.", "on_G₀W₀'s_levels": "The same sum, on ωB97X-D3(BJ)'s orbitals in that basis, with their binding energies from PySCF's G₀W₀ (density-fitted, by analytic continuation), and with no level moved. Each estimates a band of the photoelectron spectrum, without spin–orbit coupling, though beyond about 20 eV a real band often breaks up into satellites. Levels that DFT puts deeper than 40 eV only keep DFT's energies, and are marked so. A level's make-up is Löwdin's, in the free atoms' orbitals. Each spin has levels of its own, which only roughly stand for the ion's multiplets.", "dipole_and_polarisability": "ωB97M-V without its VV10 term, in PySCF, with all electrons in x2c-TZVPPall and diffuse functions. The polarisability is the electronic part alone, from the dipole in small static fields."}, "checks_against_measurements": ["On 1 measured peak cross section of a transition metal's compound, BEB on Hartree–Fock's levels is off by 0.30 Å² (2.0%), but that is too few to judge. BEB on G₀W₀'s levels is off by 9.7%.", "The rates, and the cross sections away from the peak, aren't checked.", "On 23 measured first photoelectron bands of transition metals' compounds (mostly closed shells), G₀W₀ is off by a mean of 0.25 eV (2.6%) and at most 0.7 eV, which passes the limit of 5% that was set beforehand. Their deeper levels aren't checked.", "On 16 measured polarisabilities (of hydrides, halides, three metallocenes and OsO4), ωB97M-V is off by a mean of 0.31 Å³ (3.6%), which passes the limit of 6% that was set beforehand, as do its trends. It had no case like this one, so this counts as unchecked."], "vertical_ionisation_energy_eV": {"ωB97M-V": 6.34, "PBE0-D3(BJ)": 6.19, "r²SCAN-D4": 5.95, "B2GP-PLYP-D3(BJ)": 5.93, "CCSD(T)": 6.08}, "Hartree–Fock_orbitals_[binding_eV,kinetic_eV,electrons]": [[9.1, 40.0, 1], [9.3, 40.8, 1], [10.1, 83.3, 1, "moved to the ionisation energy"], [10.3, 38.4, 3], [10.5, 39.8, 1], [12.3, 47.1, 2], [13.7, 40.7, 3], [13.9, 40.7, 1], [14.3, 42.8, 1], [14.5, 27.3, 2], [14.6, 50.1, 1], [16.0, 34.7, 2], [16.6, 26.0, 2], [16.7, 34.2, 4], [17.0, 30.1, 2], [22.2, 40.3, 2], [25.7, 36.7, 2], [29.3, 50.3, 4], [31.7, 47.2, 2], [47.7, 66.4, 1], [49.1, 64.8, 2], [50.8, 65.6, 3], [79.1, 37.2, 1], [80.9, 37.3, 1], [306.0, 436.0, 4], [421.9, 601.9, 6]], "BEB_cross_section_Å²": {"8 eV": 0.156, "10 eV": 0.444, "12 eV": 1.25, "15 eV": 2.8, "20 eV": 6.25, "30 eV": 11.3, "50 eV": 15.7, "70 eV": 16.7, "100 eV": 16.5, "200 eV": 13.3, "500 eV": 7.94, "1000 eV": 4.84}, "its_peak": {"eV": 78, "Å²": 16.8}, "BEB_rate_coefficient_for_Maxwellian_electrons_m³_per_s": {"kT = 2 eV": {"value": 7.5e-16, "with_the_methods'_highest_and_lowest_ionisation_energies": [7.5e-16, 8.8e-16]}, "kT = 3 eV": {"value": 4.5e-15, "with_the_methods'_highest_and_lowest_ionisation_energies": [4.5e-15, 4.8e-15]}, "kT = 5 eV": {"value": 2.4e-14, "with_the_methods'_highest_and_lowest_ionisation_energies": [2.4e-14, 2.5e-14]}, "kT = 10 eV": {"value": 1.2e-13, "with_the_methods'_highest_and_lowest_ionisation_energies": [1.2e-13, 1.2e-13]}}, "on_G₀W₀'s_levels": {"G₀W₀_levels_[binding_eV,kinetic_eV,electrons,make-up]": [[6.5, 82.3, 1, "76% Ti 3d"], [8.4, 42.7, 2, "68% N 2p"], [9.4, 41.7, 4, "86% N 2p"], [11.1, 49.5, 2, "46% N 2p"], [12.3, 50.7, 2, "68% N 2p"], [12.8, 46.1, 2, "68% N 2p"], [13.1, 34.6, 2, "50% C 2p, 33% H 1s"], [13.8, 28.0, 2, "59% C 2p, 38% H 1s"], [15.0, 36.3, 2, "41% C 2p, 35% N 2p"], [15.4, 26.5, 2, "52% C 2p, 26% H 1s"], [15.7, 34.8, 4, "52% N 2p, 29% H 1s"], [15.9, 30.6, 2, "38% N 2p, 29% C 2p"], [19.8, 41.4, 2, "32% H 1s, 23% C 2p"], [22.8, 38.0, 2, "48% C 2s, 31% H 1s"], [25.4, 51.1, 4, "62% N 2s, 30% H 1s"], [27.1, 47.9, 2, "42% N 2s, 27% C 2s"], [41.9, 65.6, 1, "100% Ti 3p", "DFT's"], [43.2, 64.6, 5, "98% Ti 3p", "DFT's"], [68.2, 36.8, 2, "97% Ti 3s", "DFT's"], [280.1, 435.5, 4, "99% C 1s", "DFT's"], [391.0, 601.4, 6, "100% N 1s", "DFT's"]], "BEB_cross_section_Å²": {"8 eV": 0.138, "10 eV": 0.747, "12 eV": 1.83, "15 eV": 3.88, "20 eV": 7.95, "30 eV": 13.6, "50 eV": 18.1, "70 eV": 19.1, "100 eV": 18.7, "200 eV": 14.9, "500 eV": 8.83, "1000 eV": 5.37}, "its_peak": {"eV": 74, "Å²": 19.1}, "BEB_rate_coefficient_for_Maxwellian_electrons_m³_per_s": {"kT = 2 eV": 1e-15, "kT = 3 eV": 6.1e-15, "kT = 5 eV": 3.2e-14, "kT = 10 eV": 1.4e-13}, "agreement": "Its first level, at 6.47 eV, is 2% above ωB97M-V's vertical ionisation energy. Its peak is 14% above that on Hartree–Fock's levels, and its rate at kT = 3 eV is 35% above theirs."}, "in_ωB97M-V": {"dipole_moment_D": 0.28, "mean_polarisability_Å³": 14.2}, "atoms_in_ωB97X-D3(BJ)_Å": "Ti 0.000 0.000 0.000; N -0.139 -1.400 1.308; H 0.602 -2.049 1.542; H -0.944 -1.623 1.879; N 1.658 0.247 -0.937; H 1.863 0.944 -1.642; H 2.489 -0.316 -0.801; C -2.764 0.991 0.301; N -1.485 1.124 -0.365; C -1.446 2.195 -1.339; H -3.580 0.775 -0.416; H -3.037 1.910 0.855; H -2.735 0.162 1.028; H -1.647 3.181 -0.875; H -0.452 2.249 -1.813; H -2.191 2.045 -2.145", "run_times": ["ωB97X-D3(BJ) relaxations of a neutral species, with its vibrations, and its single points in four functionals and with spin–orbit coupling, and its ions at that structure, its Hartree–Fock orbitals and its dipole in small fields, in PySCF (16 atoms): 1,159 s on 8 vCPUs (AMD EPYC).", "ωB97X-D3(BJ) single points of a neutral and its cation, with the neutral's Hartree–Fock orbitals and G0W0 levels, in PySCF (16 atoms): 250 s on 4 vCPUs (Intel Xeon)."]}